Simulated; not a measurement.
{"material": "amorphous SiO₂/largely crystalline HfO₂ with an oxide layer of 50% Dy and 50% Lu", "family": "dipole layers between amorphous silica and largely crystalline hafnia", "design": {"dopant": "Lu", "codopant": "Dy", "share": 50}, "added_cations_1e14_per_cm2": {"Dy": 3.63, "Lu": 3.63}, "method": "Learned potentials made this structure. NEP89 quenched the two films, and PET-MAD relaxed them, and then, with every mass set to 25 u, melted the middle of the stack at 5000 K, held it at 3200 K for 4.5 ps, cooled it to 1400 K in 9 ps and then to 100 K, and relaxed it. r²SCAN in our DFT code at 500 eV (PAW, Γ point, dipole correction) then relaxed it for up to 12 steps, towards 0.12 eV/Å. Atoms tagged 0 stayed where the potentials put them, and those tagged 2 moved as one body. The undoped stacks' and crystalline oxides' values were calculated beforehand in our DFT code, with the same PAW files. A threshold shift is the vacuum step of a blank, which is the same stack with a layer of HfO₂, less this stack's. The learned potential is poor for open 4f shells, so it melted Y in place of Dy, and only the DFT relaxation tells the two apart. There Dy is trivalent, with its 4f electrons held in the core, so their levels are left out of the gap.", "check_against_measurements": "This method missed its check: for six elements, differences between mean shifts were 0.32 V off, where 0.25 was allowed and predicting no change gives 0.44. That supports a large change's direction, and not its size. The other quantities are unchecked. Measured with Dy alone, in other stacks: about −0.25 V from a 1 nm cap, of which an unknown share reached the interface (Van Elshocht et al., Journal of Vacuum Science and Technology B 27, 209, 2009). No measured shift was compared for Lu.", "limits": "There is no silicon channel, gate metal or fixed charge, and the layer was put at the interface by hand. The potentials have no explicit long-range electrostatics. PET-MAD's energies favour large dipoles more than r²SCAN's do, so it probably exaggerates differences between layers. The slab's free faces can set its gap. The melt's height is fixed by an assumed volume for each oxide, which the added thickness mostly repeats.", "note": "This is one small glass. Its step scatters from glass to glass by 0.6 to 1.2 V, depending on the layer, so only the mean of many is a prediction. A state's shares are as our DFT code divides it among the atoms, and another division would give other shares.", "caution": "Some of these results are doubtful; see the notes after them.", "zero_of_the_shifts": "The blank only adds HfO₂ to HfO₂, which should shift nothing, yet its vacuum step lies 0.26 ± 0.05 V from that of the stack with no layer, for an unknown cause. So the zero of these shifts is unsure by about that much, and those from the blank were mostly more negative than the measured ones.", "threshold_shift_of_all_cells_V": {"mean": -0.386, "standard_error": 0.072, "cells": 128, "mean_from_the_stack_with_no_layer": -0.121}, "r2SCAN": {"vacuum_step_hafnia_less_silica_eV": -1.252, "slab_gap_eV": 4.165, "highest_filled_state_shares": {"O": 0.89, "Si": 0.04, "Hf": 0.0, "Dy": 0.0, "Lu": 0.06}, "lowest_empty_state_shares": {"O": 0.46, "Si": 0.0, "Hf": 0.49, "Dy": 0.03, "Lu": 0.02}, "threshold_shift_V": -0.428, "largest_force_left_eV_per_angstrom": 0.103, "dopants": {"Dy": {"effective_coordination_number": 5.66, "oxygen_bond_angstrom": 2.295, "share_of_its_oxygens_on_Si": 0.35, "share_of_its_oxygens_on_Hf": 0.75}, "Lu": {"effective_coordination_number": 4.33, "oxygen_bond_angstrom": 2.144, "share_of_its_oxygens_on_Si": 0.63, "share_of_its_oxygens_on_Hf": 0.37}}, "Si_O_Si_bridges": 41, "oxygens_on_one_Si": 14, "O_O_bonds": 0}, "structure_from_the_learned_potentials": {"cell_angstrom": [10.5, 10.5, 29.0], "elements": "O O Si O O Si O Si Si O O O Si O O O O O O O O O O Si O O O O O Si Si O Si Si O O O O Si O O O O Si Si O Si Si Si O O Si Si O Si O O O Si O O O Si O Si O O Si O O O Si O O Hf O O O Hf O Hf O O O O O O Hf O O Hf O O O O O Hf O Hf O Hf O Hf O Hf Hf O Hf Hf Hf O Hf O O Hf O O Hf O Hf O Hf O O O O O O O O Hf Hf O Hf O O O O Hf O Hf O O O Dy Dy O O O O Lu O O Dy Lu O Lu O Dy O O Lu O O", "tags": "10111001000001111011110001100110010111100010001010000010110100100001101012122121121112211211112112221122221222212121212211221221111211122221121211111111111111111111", "positions_angstrom": [[7.175, 8.066, 11.475], [4.267, 9.809, 8.725], [2.503, 2.836, 10.376], [9.229, 4.586, 15.519], [8.07, 4.695, 13.042], [1.011, 0.326, 6.678], [6.202, 9.382, 6.805], [7.324, 0.393, 15.03], [4.406, 6.244, 7.147], [1.91, 1.123, 5.576], [3.037, 5.492, 7.537], [6.726, 3.792, 5.117], [10.164, 8.204, 6.565], [1.162, 6.735, 9.965], [8.646, 0.641, 15.975], [0.874, 1.387, 13.818], [0.008, 8.714, 14.909], [7.624, 4.59, 7.535], [2.32, 9.125, 10.369], [7.381, 1.308, 13.702], [3.635, 3.876, 11.044], [2.898, 1.297, 9.941], [8.337, 10.475, 7.795], [10.288, 6.881, 9.107], [7.386, 8.302, 8.844], [1.812, 3.75, 9.251], [9.637, 1.755, 11.58], [5.408, 3.419, 7.399], [9.9, 5.67, 8.101], [1.937, 7.668, 11.055], [6.212, 1.08, 12.562], [10.489, 1.35, 7.383], [3.357, 1.663, 6.103], [0.684, 7.517, 13.996], [8.288, 2.269, 6.463], [10.083, 6.34, 13.78], [3.182, 6.667, 11.419], [2.999, 4.73, 13.405], [8.097, 8.5, 10.295], [9.252, 4.658, 5.613], [2.946, 2.609, 7.384], [0.332, 9.541, 5.952], [5.581, 10.145, 12.596], [2.288, 4.052, 7.712], [7.985, 3.82, 6.145], [8.599, 2.178, 9.099], [8.49, 1.241, 10.526], [4.647, 9.438, 7.184], [2.805, 10.262, 9.275], [0.233, 6.815, 5.93], [1.908, 10.267, 7.902], [6.268, 4.406, 8.388], [8.918, 1.454, 7.702], [4.84, 5.424, 5.781], [0.233, 2.299, 12.632], [10.433, 8.205, 8.179], [1.206, 7.959, 12.494], [6.493, 4.03, 9.897], [7.622, 9.087, 7.458], [9.271, 7.357, 10.264], [4.16, 0.255, 6.331], [5.475, 5.844, 8.355], [9.395, 4.853, 13.904], [4.175, 7.852, 6.937], [10.364, 5.351, 6.568], [8.543, 8.26, 6.406], [1.026, 4.237, 6.711], [3.708, 5.258, 12.017], [5.215, 5.575, 12.532], [4.233, 2.712, 5.187], [8.604, 10.112, 10.421], [5.255, 3.833, 5.802], [0.088, 0.665, 20.197], [6.694, 0.764, 23.823], [6.458, 9.436, 19.254], [6.697, 4.263, 23.833], [1.442, 0.762, 23.823], [1.435, 4.033, 19.425], [2.738, 9.504, 23.454], [3.855, 3.296, 18.096], [5.051, 2.608, 16.477], [9.464, 2.512, 22.064], [2.949, 1.114, 19.684], [3.772, 7.357, 16.954], [6.443, 5.802, 18.366], [9.135, 7.764, 23.875], [6.742, 6.01, 21.871], [4.725, 9.239, 16.36], [10.368, 9.2, 17.545], [6.738, 9.513, 21.866], [1.323, 6.193, 19.701], [8.053, 8.114, 19.616], [0.058, 7.743, 20.279], [7.11, 6.622, 15.25], [6.743, 2.52, 21.869], [4.657, 8.2, 14.62], [1.811, 8.038, 16.99], [1.49, 6.008, 21.871], [2.74, 2.507, 23.457], [6.694, 7.765, 23.824], [8.158, 6.119, 19.435], [5.364, 0.486, 20.324], [7.99, 9.51, 23.449], [4.21, 9.506, 22.064], [0.076, 0.761, 22.349], [7.991, 2.51, 23.453], [5.052, 4.773, 16.375], [7.991, 6.01, 23.456], [2.739, 6.005, 23.458], [0.076, 7.76, 22.35], [3.884, 7.758, 23.881], [3.495, 9.509, 19.94], [3.888, 4.256, 23.883], [1.096, 6.247, 17.671], [5.324, 7.758, 22.353], [8.767, 6.384, 17.516], [4.213, 6.008, 22.07], [7.295, 5.052, 16.487], [1.442, 7.757, 23.826], [0.079, 4.261, 22.354], [5.173, 2.344, 12.763], [9.758, 9.435, 19.447], [9.135, 0.758, 23.874], [9.462, 9.512, 22.058], [5.099, 8.19, 20.199], [3.883, 0.752, 23.876], [1.493, 2.517, 21.87], [2.123, 8.503, 18.977], [8.301, 3.918, 18.118], [4.515, 9.86, 18.286], [4.539, 5.238, 18.515], [5.33, 4.26, 22.357], [5.174, 4.167, 20.176], [4.709, 2.293, 19.668], [0.297, 2.052, 17.625], [4.215, 2.51, 22.07], [1.489, 9.508, 21.867], [9.138, 4.259, 23.877], [5.324, 0.758, 22.351], [3.458, 2.259, 15.4], [1.264, 2.106, 19.424], [1.446, 4.26, 23.831], [8.141, 0.131, 19.024], [9.463, 6.01, 22.067], [0.545, 0.344, 15.808], [3.983, 6.214, 15.005], [7.052, 1.628, 11.218], [6.572, 8.831, 17.279], [1.601, 2.569, 11.716], [10.436, 3.73, 13.303], [8.052, 1.891, 17.694], [7.472, 9.337, 14.591], [1.885, 7.019, 14.998], [10.321, 4.458, 17.549], [6.295, 8.203, 13.272], [5.986, 1.894, 18.208], [3.137, 2.574, 13.464], [3.261, 6.154, 19.568], [8.451, 8.155, 16.191], [2.54, 9.789, 16.235], [5.825, 0.558, 15.759], [6.527, 3.989, 11.919], [6.942, 3.068, 16.001], [9.892, 5.218, 19.712]]}, "structure_after_r2SCAN": {"cell_angstrom": [10.5, 10.5, 29.0], "elements": "O O Si O O Si O Si Si O O O Si O O O O O O O O O O Si O O O O O Si Si O Si Si O O O O Si O O O O Si Si O Si Si Si O O Si Si O Si O O O Si O O O Si O Si O O Si O O O Si O O Hf O O O Hf O Hf O O O O O O Hf O O Hf O O O O O Hf O Hf O Hf O Hf O Hf Hf O Hf Hf Hf O Hf O O Hf O O Hf O Hf O Hf O O O O O O O O Hf Hf O Hf O O O O Hf O Hf O O O Dy Dy O O O O Lu O O Dy Lu O Lu O Dy O O Lu O O", "tags": "10111001000001111011110001100110010111100010001010000010110100100001101012122121121112211211112112221122221222212121212211221221111211122221121211111111111111111111", "positions_angstrom": [[7.182, 8.0, 11.444], [4.267, 9.809, 8.725], [2.418, 2.785, 10.313], [9.05, 4.485, 15.342], [7.895, 4.59, 12.918], [1.011, 0.326, 6.678], [6.202, 9.382, 6.805], [7.115, 0.21, 14.815], [4.406, 6.244, 7.147], [1.91, 1.123, 5.576], [3.037, 5.492, 7.537], [6.726, 3.792, 5.117], [10.164, 8.204, 6.565], [1.181, 6.695, 9.912], [8.43, 0.471, 15.766], [0.723, 1.376, 13.704], [-0.139, 8.611, 14.822], [7.624, 4.59, 7.535], [2.317, 9.08, 10.353], [7.165, 1.116, 13.48], [3.56, 3.816, 10.966], [2.866, 1.256, 9.932], [8.337, 10.475, 7.795], [10.288, 6.881, 9.107], [7.386, 8.302, 8.844], [1.738, 3.726, 9.211], [9.408, 1.766, 11.591], [5.408, 3.419, 7.399], [9.9, 5.67, 8.101], [1.893, 7.633, 11.032], [5.992, 0.838, 12.351], [10.489, 1.35, 7.383], [3.357, 1.663, 6.103], [0.489, 7.44, 13.853], [8.288, 2.269, 6.463], [9.837, 6.322, 13.612], [3.092, 6.609, 11.489], [2.861, 4.553, 13.326], [8.104, 8.474, 10.288], [9.252, 4.658, 5.613], [2.946, 2.609, 7.384], [0.332, 9.541, 5.952], [5.387, 9.898, 12.386], [2.288, 4.052, 7.712], [7.985, 3.82, 6.145], [8.599, 2.178, 9.099], [8.374, 1.188, 10.475], [4.647, 9.438, 7.184], [2.797, 10.225, 9.272], [0.233, 6.815, 5.93], [1.908, 10.267, 7.902], [6.268, 4.406, 8.388], [8.918, 1.454, 7.702], [4.84, 5.424, 5.781], [0.08, 2.305, 12.534], [10.433, 8.205, 8.179], [1.052, 7.945, 12.394], [6.458, 3.987, 9.884], [7.622, 9.087, 7.458], [9.29, 7.349, 10.268], [4.16, 0.255, 6.331], [5.475, 5.844, 8.355], [9.226, 4.806, 13.753], [4.175, 7.852, 6.937], [10.364, 5.351, 6.568], [8.543, 8.26, 6.406], [1.026, 4.237, 6.711], [3.591, 5.147, 11.986], [5.098, 5.447, 12.519], [4.233, 2.712, 5.187], [8.609, 10.074, 10.412], [5.255, 3.833, 5.802], [-0.16, 0.531, 19.961], [6.449, 0.618, 23.567], [6.201, 9.291, 19.003], [6.452, 4.117, 23.577], [1.198, 0.616, 23.568], [1.247, 3.88, 19.118], [2.494, 9.358, 23.199], [3.657, 3.159, 17.871], [4.872, 2.471, 16.275], [9.219, 2.365, 21.808], [2.704, 0.961, 19.437], [3.532, 7.246, 16.756], [6.257, 5.654, 18.171], [8.891, 7.617, 23.62], [6.497, 5.864, 21.616], [4.458, 9.126, 16.131], [10.151, 9.092, 17.381], [6.494, 9.367, 21.61], [1.111, 6.059, 19.45], [7.798, 7.973, 19.363], [-0.221, 7.575, 20.028], [6.92, 6.496, 15.059], [6.498, 2.374, 21.614], [4.434, 8.068, 14.424], [1.543, 7.913, 16.77], [1.246, 5.862, 21.616], [2.496, 2.361, 23.201], [6.45, 7.618, 23.569], [7.978, 5.972, 19.22], [5.123, 0.335, 20.077], [7.746, 9.364, 23.194], [3.966, 9.36, 21.808], [-0.168, 0.615, 22.094], [7.746, 2.363, 23.198], [4.867, 4.634, 16.176], [7.746, 5.864, 23.201], [2.495, 5.859, 23.203], [-0.169, 7.614, 22.095], [3.639, 7.611, 23.626], [3.247, 9.358, 19.701], [3.644, 4.11, 23.628], [0.851, 6.122, 17.433], [5.08, 7.612, 22.098], [8.576, 6.239, 17.316], [3.968, 5.862, 21.815], [7.1, 4.924, 16.29], [1.198, 7.611, 23.571], [-0.165, 4.115, 22.098], [4.937, 2.086, 12.601], [9.487, 9.3, 19.26], [8.891, 0.612, 23.619], [9.218, 9.366, 21.802], [4.85, 8.041, 19.952], [3.639, 0.606, 23.621], [1.248, 2.371, 21.614], [1.892, 8.298, 18.776], [8.104, 3.774, 17.914], [4.265, 9.729, 18.059], [4.351, 5.096, 18.304], [5.085, 4.114, 22.102], [4.958, 4.013, 19.948], [4.478, 2.146, 19.428], [0.053, 1.885, 17.396], [3.971, 2.364, 21.814], [1.244, 9.362, 21.612], [8.894, 4.112, 23.621], [5.08, 0.612, 22.096], [3.242, 2.048, 15.279], [1.034, 1.963, 19.199], [1.202, 4.114, 23.576], [7.887, -0.012, 18.803], [9.219, 5.864, 21.812], [0.347, 0.263, 15.665], [3.771, 6.094, 14.866], [6.848, 1.455, 11.028], [6.322, 8.691, 17.043], [1.425, 2.519, 11.576], [10.338, 3.763, 13.152], [7.859, 1.744, 17.467], [7.287, 9.156, 14.398], [1.679, 6.866, 14.813], [10.132, 4.297, 17.344], [6.137, 7.889, 13.152], [5.778, 1.741, 17.981], [2.934, 2.371, 13.349], [3.041, 5.968, 19.337], [8.24, 8.058, 16.06], [2.317, 9.668, 16.041], [5.624, 0.411, 15.538], [6.352, 3.767, 11.885], [6.763, 2.934, 15.779], [9.709, 5.03, 19.507]]}, "notes_on_the_results": {"known_limit": "Where our DFT code holds a lanthanide's 4f shell in the core, it uses pslibrary's PAW files with an added f projector. That projector was set by agreement with VASP, so a repeat in VASP isn't wholly independent. "}, "run_times": ["melt and quench of 2 cells with the learned potential PET-MAD, 64 runs (164 atoms): 3,044 to 5,144 s each on 4 vCPUs (AMD EPYC).", "r²SCAN relaxation in our DFT code, 128 runs (164 atoms): 127 to 1,263 s each on 16 vCPUs (AMD EPYC, Intel Xeon).", "HSE06 single point in our DFT code, 4 runs (164 atoms): 567 to 900 s each on 16 vCPUs (AMD EPYC)."]}